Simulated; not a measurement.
{"formula": "LaCO", "space_group": "C2/m", "property": "large polarons", "method": {"name": "r²SCAN, by Fröhlich's model and Feynman's solution of it, from the band masses, the Born charges and the vibrations at Γ", "program": "dft", "known_error": "In our tests on six simple semiconductors and halides, the electrons' coupling lay within 20% of the value that follows from measurements in five (listed by Devreese, arXiv:cond-mat/0004497) and was half of it in CuCl (whose measured phonon we took from memory), and holes, edges of d or f bands and compounds of Pb, Bi or Po weren't tested."}, "notes": ["Masses are in electron masses, at the polar phonons' energy from each band edge, and α is the Fröhlich coupling. The model leaves out short-range forces, which can trap a carrier whatever its α.", "Here k is in the reciprocal vectors of the cell that is given.", "The remaining notes are on the crystal's structure and ground state.", "The gap in r²SCAN is typically 20 to 30% too narrow, by our tests."], "structure": {"cell": {"a": 7.087, "b": 4.003, "c": 7.351, "beta": 95.47}, "sites": [["La", "4i", 0.184, 0, 0.2077], ["C", "4i", 0.4594, 0, 0.5718], ["O", "4i", 0.1524, 0, 0.8794]], "relaxed_in": "r²SCAN", "starting_structure": "a calculated one from the Materials Project"}, "values": {"electron_frohlich_coupling": 4.12, "electron_polaron_binding_meV": 250, "electron_polaron_mass_m_e": null, "hole_frohlich_coupling": 4.35, "hole_polaron_binding_meV": 268, "hole_polaron_mass_m_e": null, "mean_longitudinal_polar_phonon_meV": 58}, "ground_state": {"method": "r²SCAN", "program": "dft", "energy_above_hull_meV_per_atom": 34, "magnetic_order": "none"}, "notes_on_the_results": {"notes": ["ε∞ is 4.34 and ε₀ is 14.3, and 1/ε∞ − 1/ε₀, as a mean over directions, is 0.161. The longitudinal polar modes that screen most lie between 45 and 64 meV.", "Electrons, at the zone-boundary point k = (0, 0, 0.5): the conductivity mass is 1.8, and α uses ⟨√m⟩² = 2.8. Summed over the polar modes, α is 4.12, and with a mean phonon of 57 meV the length √(ħ/2mω) is 4.9 Å. The polaron is bound by 250 meV, and its mass is 9.4. With the band's anisotropy, the coupling adds to the polaron's mass, to first order, as α = 6.77 would in a round band. By direction and band, the masses run from about 0.60 to 16 or more, so one mass stands for them only roughly. The polaron's mass counts as no value, since at so strong a coupling it rises steeply with any error in α, and the carrier may trap itself. Many carriers would lie further from the edge than the band was followed, so the conductivity mass and the polaron's mass are rough.", "Holes, at the zone-boundary point k = (0, 0, 0.5): the conductivity mass is 2.1, and α uses ⟨√m⟩² = 3.0. Summed over the polar modes, α is 4.35, and with a mean phonon of 58 meV the length √(ħ/2mω) is 4.7 Å. The polaron is bound by 268 meV, and its mass is 9.0. With the band's anisotropy, the coupling adds to the polaron's mass, to first order, as α = 6.04 would in a round band. By direction and band, the masses run from about 0.91 to 12 or more, so one mass stands for them only roughly. The polaron's mass counts as no value, since at so strong a coupling it rises steeply with any error in α, and the carrier may trap itself.", "Each band within 0.12 eV of an edge is calculated out to 0.4 Å⁻¹ from it, and interpolated smoothly between the calculated directions. The conductivity mass is from the carriers' mean squared speed in those bands, by Boltzmann's weights. Their kT is set to two fifths of the phonons' energy, so that a parabolic band's current would be carried at that energy.", "For the coupling and the range of masses, a band is taken as a parabola in each direction, which understates α and the polaron's mass where it flattens further out. Where it doesn't reach the phonons' energy, the parabola is fitted where it comes nearest to that, and is rough. In the coupling, a split-off band counts by its Boltzmann factor at 300 K, or is left out if it's over 0.04 eV away and flat in some direction. A polaron's mass is the conductivity mass times the factor that Feynman's whole solution gives for the ellipsoid that best fits its band."]}, "run_times": {"this_property": ["r²SCAN DFPT Γ-point phonons, permittivity and Born charges with their ground state (6 atoms, 96 k-points, further k-points of its own for the field's response): 13 s on 16 vCPUs (AMD EPYC).", "r²SCAN single point with band energies, 2 runs (6 atoms, 96 k-points): 6 s (bands at 11 k-points) and 11 s (bands at 105 k-points) on 4 vCPUs (AMD EPYC).", "Together these used 4.6 vCPU-minutes."]}}